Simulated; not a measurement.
{"material": "amorphous SiO₂/largely crystalline HfO₂ with an oxide layer of 50% Ba and 50% W", "family": "dipole layers between amorphous silica and largely crystalline hafnia", "design": {"dopant": "Ba", "codopant": "W", "share": 50}, "added_cations_1e14_per_cm2": {"Ba": 3.63, "W": 3.63}, "method": "Learned potentials made this structure. NEP89 quenched the two films, and PET-MAD relaxed them, and then, with every mass set to 25 u, melted the middle of the stack at 5000 K, held it at 3200 K for 4.5 ps, cooled it to 1400 K in 9 ps and then to 100 K, and relaxed it. r²SCAN at 500 eV (PAW, Γ point, dipole correction) then relaxed it for up to 12 steps, towards 0.12 eV/Å. Atoms tagged 0 stayed where the potentials put them, and those tagged 2 moved as one body. The undoped stacks' and crystalline oxides' values were calculated beforehand in the DFT code, with the same PAW files. A threshold shift is the vacuum step of a blank, which is the same stack with a layer of HfO₂, less this stack's.", "check_against_measurements": "This method missed its check: for six elements, differences between mean shifts were 0.32 V off, where 0.25 was allowed and predicting no change gives 0.44. That supports a large change's direction, and not its size. The other quantities are unchecked. No measured shift was compared for Ba. No measured shift was compared for W.", "limits": "There is no silicon channel, gate metal or fixed charge, and the layer was put at the interface by hand. The potentials have no explicit long-range electrostatics. PET-MAD's energies favour large dipoles more than r²SCAN's do, so it probably exaggerates differences between layers. The slab's free faces can set its gap. The melt's height is fixed by an assumed volume for each oxide, which the added thickness mostly repeats.", "note": "This is one small glass. Its step scatters from glass to glass by 0.6 to 1.2 V, depending on the layer, so only the mean of many is a prediction. A state's shares are as the DFT code divides it among the atoms, and another division would give other shares.", "zero_of_the_shifts": "The blank only adds HfO₂ to HfO₂, which should shift nothing, yet its vacuum step lies 0.26 ± 0.05 V from that of the stack with no layer, for an unknown cause. So the zero of these shifts is unsure by about that much, and those from the blank were mostly more negative than the measured ones.", "threshold_shift_of_all_cells_V": {"mean": -0.804, "standard_error": 0.086, "cells": 128, "mean_from_the_stack_with_no_layer": -0.54}, "r2SCAN": {"vacuum_step_hafnia_less_silica_eV": 0.18, "slab_gap_eV": 2.948, "highest_filled_state_shares": {"Si": 0.0, "O": 0.95, "Hf": 0.05, "W": 0.0, "Ba": 0.0}, "lowest_empty_state_shares": {"Si": 0.01, "O": 0.41, "Hf": 0.01, "W": 0.55, "Ba": 0.01}, "threshold_shift_V": -1.708, "largest_force_left_eV_per_angstrom": 0.107, "dopants": {"Ba": {"effective_coordination_number": 5.89, "oxygen_bond_angstrom": 2.725, "share_of_its_oxygens_on_Si": 0.18, "share_of_its_oxygens_on_Hf": 0.45}, "W": {"effective_coordination_number": 4.07, "oxygen_bond_angstrom": 1.805, "share_of_its_oxygens_on_Si": 0.12, "share_of_its_oxygens_on_Hf": 0.31}}, "Si_O_Si_bridges": 46, "oxygens_on_one_Si": 4, "O_O_bonds": 0}, "structure_from_the_learned_potentials": {"cell_angstrom": [10.5, 10.5, 30.0], "elements": "Si O O O O O O O O O Si O Si O O Si Si Si O O O O Si O O O O O Si O O Si O O O Si Si O O O O O O O O Si O Si O O Si Si Si O Si Si Si Si O O Si O O Si O O O Si O O Si O O O Hf Hf Hf O O Hf Hf O O O O Hf O O O Hf O O Hf O O O Hf O O Hf Hf Hf O Hf O O O O Hf O Hf O O O Hf Hf O O O O Hf O Hf O Hf O O O O Hf O O O O O O O Hf O O O O Hf Hf O W Ba O O O O Ba O Ba O O O W W O O Ba O W O O O O", "tags": "101111111000101100001001001001001111110001001000101111111000110011000111211211111111222211121212121221211221222221112122212122121222112111211222111111111111111111111111", "positions_angstrom": [[6.875, 4.305, 11.479], [1.604, 3.578, 8.489], [9.097, 1.534, 9.513], [0.04, 3.231, 10.67], [7.678, 5.639, 11.924], [8.045, 9.664, 9.648], [7.1, 0.347, 11.895], [5.968, 4.666, 10.155], [5.484, 9.377, 10.384], [5.848, 6.997, 8.852], [1.526, 3.075, 6.956], [8.261, 9.441, 5.225], [9.277, 2.264, 10.924], [1.726, 1.472, 6.891], [9.766, 7.281, 11.843], [0.453, 8.351, 11.668], [8.939, 3.014, 5.871], [4.393, 4.19, 6.898], [9.164, 0.213, 7.348], [5.529, 4.785, 5.84], [4.118, 1.167, 10.146], [5.599, 0.946, 6.054], [9.341, 0.075, 5.731], [0.398, 9.518, 12.787], [7.541, 5.536, 7.41], [2.897, 3.779, 6.293], [4.2, 1.815, 12.671], [0.413, 10.182, 5.469], [8.28, 0.438, 8.669], [1.88, 7.49, 11.721], [4.138, 5.215, 8.131], [7.196, 8.347, 5.857], [1.404, 5.288, 10.542], [7.361, 8.219, 11.694], [0.402, 9.033, 10.185], [0.68, 0.646, 12.687], [1.655, 8.859, 9.164], [5.847, 3.892, 12.671], [1.435, 9.415, 7.709], [3.192, 10.084, 5.82], [8.231, 4.339, 5.168], [9.78, 1.285, 12.132], [5.116, 2.912, 7.594], [6.744, 0.899, 8.384], [8.36, 6.755, 9.638], [7.1, 5.345, 5.85], [7.702, 2.66, 6.895], [7.386, 6.855, 8.353], [2.93, 9.419, 9.954], [7.171, 6.848, 5.17], [1.423, 3.75, 10.083], [4.982, 5.742, 9.421], [3.255, 1.744, 11.372], [7.957, 3.137, 11.251], [4.324, 10.152, 9.628], [8.288, 6.973, 11.253], [6.998, 9.631, 10.915], [1.708, 10.411, 6.452], [7.702, 8.119, 7.387], [9.097, 1.572, 5.08], [5.242, 2.664, 13.577], [2.352, 1.864, 16.399], [4.488, 10.1, 8.05], [6.295, 1.896, 7.192], [1.949, 7.268, 9.013], [1.929, 0.864, 11.683], [5.653, 8.899, 5.875], [4.717, 10.113, 6.44], [10.487, 3.394, 6.382], [2.717, 3.196, 10.903], [2.321, 6.573, 10.409], [3.902, 6.238, 10.56], [4.664, 5.991, 24.92], [1.112, 6.074, 21.161], [5.134, 5.989, 19.54], [6.102, 9.494, 23.394], [10.376, 2.488, 19.551], [6.454, 4.15, 19.231], [1.254, 7.981, 19.167], [7.774, 0.76, 20.787], [2.537, 7.756, 20.734], [10.331, 2.526, 17.42], [6.35, 2.497, 21.249], [6.362, 5.95, 21.206], [2.222, 5.993, 24.869], [0.852, 2.493, 23.388], [9.914, 9.493, 24.92], [4.988, 0.744, 23.102], [3.65, 6.037, 20.992], [5.079, 2.47, 19.597], [8.883, 9.49, 21.132], [10.236, 7.743, 23.106], [5.192, 9.509, 19.591], [4.989, 7.742, 23.107], [1.199, 0.625, 19.24], [10.238, 4.244, 23.104], [10.321, 9.505, 19.717], [2.222, 2.494, 24.862], [0.124, 5.879, 17.368], [8.768, 4.242, 24.497], [6.105, 2.493, 23.398], [7.773, 4.23, 20.767], [9.914, 5.993, 24.92], [7.817, 7.72, 20.792], [3.66, 9.482, 20.998], [4.988, 4.242, 23.106], [2.263, 0.741, 22.906], [3.971, 4.254, 19.3], [0.853, 5.994, 23.394], [2.222, 9.497, 24.867], [3.516, 4.241, 24.494], [7.473, 2.496, 24.876], [7.516, 4.239, 22.913], [6.414, 0.794, 19.286], [2.542, 4.263, 20.778], [10.364, 5.958, 19.492], [7.515, 0.748, 22.913], [3.633, 2.461, 21.019], [7.515, 7.743, 22.912], [4.663, 9.492, 24.918], [3.516, 0.741, 24.492], [1.116, 2.422, 21.225], [6.102, 5.992, 23.396], [9.255, 7.773, 19.273], [3.517, 7.741, 24.495], [7.472, 9.496, 24.867], [6.378, 9.53, 21.252], [2.266, 4.245, 22.908], [1.112, 9.495, 21.288], [8.767, 7.742, 24.496], [9.916, 2.492, 24.917], [10.236, 0.742, 23.102], [5.628, 6.139, 17.354], [1.154, 4.211, 19.358], [4.663, 2.49, 24.92], [0.23, 0.002, 16.398], [9.043, 1.816, 15.201], [2.522, 0.724, 20.775], [7.473, 5.994, 24.869], [8.897, 2.507, 21.001], [8.902, 5.958, 20.977], [2.265, 7.743, 22.912], [0.853, 9.493, 23.392], [8.768, 0.742, 24.497], [9.143, 4.232, 19.163], [0.172, 1.677, 15.853], [3.098, 5.982, 13.796], [6.454, 7.776, 19.339], [1.035, 1.237, 14.123], [4.024, 7.663, 15.516], [4.132, 3.538, 14.553], [7.552, 3.411, 16.873], [3.908, 0.698, 19.162], [7.691, 10.323, 14.173], [3.953, 7.76, 19.138], [9.195, 0.702, 19.268], [8.795, 5.161, 15.358], [0.01, 5.315, 15.682], [5.505, 7.738, 16.52], [2.89, 4.755, 16.655], [0.743, 3.716, 15.23], [2.502, 9.589, 17.274], [0.79, 6.513, 14.629], [3.533, 3.198, 16.286], [5.278, 9.315, 17.379], [6.832, 7.969, 15.413], [6.192, 1.913, 14.563], [4.913, 2.756, 17.311]]}, "structure_after_r2SCAN": {"cell_angstrom": [10.5, 10.5, 30.0], "elements": "Si O O O O O O O O O Si O Si O O Si Si Si O O O O Si O O O O O Si O O Si O O O Si Si O O O O O O O O Si O Si O O Si Si Si O Si Si Si Si O O Si O O Si O O O Si O O Si O O O Hf Hf Hf O O Hf Hf O O O O Hf O O O Hf O O Hf O O O Hf O O Hf Hf Hf O Hf O O O O Hf O Hf O O O Hf Hf O O O O Hf O Hf O Hf O O O O Hf O O O O O O O Hf O O O O Hf Hf O W Ba O O O O Ba O Ba O O O W W O O Ba O W O O O O", "tags": "101111111000101100001001001001001111110001001000101111111000110011000111211211111111222211121212121221211221222221112122212122121222112111211222111111111111111111111111", "positions_angstrom": [[6.908, 4.307, 11.434], [1.604, 3.578, 8.489], [9.1, 1.577, 9.453], [0.009, 3.294, 10.653], [7.787, 5.59, 11.862], [8.052, 9.706, 9.698], [7.14, 0.239, 12.054], [6.023, 4.663, 10.092], [5.494, 9.455, 10.41], [5.848, 6.997, 8.852], [1.526, 3.075, 6.956], [8.261, 9.441, 5.225], [9.281, 2.276, 10.884], [1.726, 1.472, 6.891], [9.783, 7.335, 11.832], [0.497, 8.376, 11.675], [8.939, 3.014, 5.871], [4.393, 4.19, 6.898], [9.164, 0.213, 7.348], [5.529, 4.785, 5.84], [4.152, 1.251, 10.121], [5.599, 0.946, 6.054], [9.341, 0.075, 5.731], [0.507, 9.563, 12.771], [7.541, 5.536, 7.41], [2.897, 3.779, 6.293], [4.205, 1.916, 12.641], [0.413, 10.182, 5.469], [8.28, 0.438, 8.669], [1.926, 7.513, 11.702], [4.138, 5.215, 8.131], [7.196, 8.347, 5.857], [1.368, 5.354, 10.45], [7.298, 8.121, 11.617], [0.434, 9.016, 10.17], [0.707, 0.7, 12.646], [1.705, 8.887, 9.172], [5.834, 4.013, 12.612], [1.435, 9.415, 7.709], [3.192, 10.084, 5.82], [8.231, 4.339, 5.168], [9.804, 1.26, 12.033], [5.116, 2.912, 7.594], [6.744, 0.899, 8.384], [8.406, 6.757, 9.597], [7.1, 5.345, 5.85], [7.702, 2.66, 6.895], [7.386, 6.855, 8.353], [2.937, 9.526, 9.966], [7.171, 6.848, 5.17], [1.4, 3.801, 10.073], [4.996, 5.73, 9.417], [3.266, 1.827, 11.341], [7.918, 3.073, 11.232], [4.347, 10.223, 9.634], [8.332, 6.962, 11.217], [7.013, 9.611, 10.983], [1.708, 10.411, 6.452], [7.702, 8.119, 7.387], [9.097, 1.572, 5.08], [5.15, 2.864, 13.554], [2.164, 2.222, 16.337], [4.488, 10.1, 8.05], [6.295, 1.896, 7.192], [2.094, 7.322, 9.009], [1.958, 0.928, 11.643], [5.653, 8.899, 5.875], [4.717, 10.113, 6.44], [10.487, 3.394, 6.382], [2.708, 3.268, 10.868], [2.363, 6.583, 10.408], [3.933, 6.2, 10.578], [4.459, 6.402, 24.659], [0.896, 6.496, 20.891], [4.885, 6.313, 19.29], [5.898, 9.905, 23.133], [10.168, 2.888, 19.3], [6.234, 4.539, 19.027], [1.075, 8.413, 18.888], [7.589, 1.172, 20.544], [2.331, 8.162, 20.474], [10.095, 2.969, 17.18], [6.162, 2.913, 21.015], [6.16, 6.439, 20.896], [2.018, 6.404, 24.608], [0.648, 2.904, 23.127], [9.71, 9.903, 24.659], [4.783, 1.154, 22.841], [3.42, 6.426, 20.736], [4.878, 2.876, 19.388], [8.682, 9.88, 20.845], [10.032, 8.154, 22.845], [4.96, 9.991, 19.353], [4.784, 8.152, 22.846], [0.98, 1.059, 18.988], [10.034, 4.654, 22.843], [10.123, 9.918, 19.435], [2.018, 2.904, 24.601], [-0.002, 6.227, 17.115], [8.564, 4.652, 24.236], [5.901, 2.903, 23.138], [7.58, 4.648, 20.53], [9.71, 6.403, 24.659], [7.591, 8.141, 20.475], [3.434, 9.889, 20.736], [4.784, 4.652, 22.845], [2.059, 1.151, 22.646], [3.723, 4.63, 19.038], [0.649, 6.404, 23.133], [2.018, 9.907, 24.606], [3.312, 4.651, 24.234], [7.269, 2.906, 24.615], [7.312, 4.649, 22.652], [6.207, 1.225, 19.087], [2.31, 4.653, 20.537], [10.154, 6.366, 19.236], [7.311, 1.159, 22.652], [3.433, 2.878, 20.807], [7.31, 8.153, 22.651], [4.459, 9.902, 24.657], [3.312, 1.152, 24.231], [0.914, 2.835, 20.966], [5.898, 6.402, 23.135], [9.05, 8.172, 18.986], [3.313, 8.152, 24.235], [7.268, 9.907, 24.606], [6.191, 9.861, 20.961], [2.062, 4.655, 22.647], [0.897, 9.904, 21.016], [8.563, 8.153, 24.235], [9.712, 2.902, 24.656], [10.032, 1.153, 22.841], [5.45, 6.392, 17.213], [0.929, 4.608, 19.113], [4.459, 2.901, 24.66], [-0.096, 0.408, 16.256], [8.988, 2.316, 14.856], [2.298, 1.146, 20.528], [7.269, 6.404, 24.608], [8.704, 2.928, 20.748], [8.691, 6.392, 20.719], [2.061, 8.153, 22.651], [0.648, 9.904, 23.131], [8.564, 1.153, 24.236], [8.914, 4.661, 18.903], [0.029, 2.073, 15.661], [3.414, 6.485, 13.898], [6.293, 8.235, 18.818], [1.016, 1.386, 14.048], [4.154, 8.149, 15.585], [3.988, 3.796, 14.385], [7.403, 4.066, 16.653], [3.69, 1.142, 18.949], [7.604, 10.64, 14.444], [3.799, 8.146, 18.87], [8.976, 1.116, 19.015], [8.895, 5.574, 14.944], [0.072, 5.661, 15.423], [5.554, 8.183, 16.754], [2.764, 5.194, 16.376], [0.759, 4.012, 15.013], [2.36, 9.923, 16.974], [0.962, 6.856, 14.454], [3.328, 3.57, 16.119], [5.104, 9.914, 17.25], [6.954, 8.352, 15.732], [6.075, 2.194, 14.617], [4.738, 3.171, 17.097]]}, "run_times": ["melt and quench of 2 cells with the learned potential PET-MAD, 64 runs (168 atoms): 2,217 to 6,016 s each on 4 vCPUs (AMD EPYC, Intel Xeon).", "r²SCAN relaxation, 128 runs (168 atoms): 144 to 1,282 s each on 16 vCPUs (AMD EPYC, Intel Xeon).", "HSE06 single point, 4 runs (168 atoms): 447 to 1,241 s each on 16 vCPUs (AMD EPYC, Intel Xeon)."]}